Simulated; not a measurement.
{"formula": "Ag5CoF8", "space_group": "I-4", "property": "band gap", "method": {"name": "HSE06, without phonons or spin–orbit coupling", "program": "dft", "known_error": "In our tests on 44 magnetic insulators of 3d metals, HSE06 missed the measured gap, mostly an edge of absorption, by 0.7 eV on average, and was usually too wide."}, "notes": ["HSE06's band edges were sought on its k-mesh, at points where the ground state's bands lie at or near their edges, and where its own levels pointed to a narrower gap. So a place that symmetry doesn't fix is usually taken from those bands, and is only rough.", "HSE06 can hold up moments and open a false gap in a compound that is really a metal, as many with one d electron or a mixed valence are.", "Coordinates of k are in the reciprocal axes of the conventional cell.", "The remaining notes are on the crystal's structure and ground state.", "r²SCAN+U can choose the wrong magnetic order, or give one to a crystal that really has none."], "caution": "The crystal's structure or ground state is in some doubt; see the notes after the results.", "structure": {"cell": {"a": 6.798, "c": 7.908}, "sites": [["Ag", "2a", 0, 0, 0], ["Ag", "8g", 0.0795, 0.2555, 0.6388], ["Co", "2c", 0, 0.5, 0.25], ["F", "8g", 0.0562, 0.2203, 0.3138], ["F", "8g", 0.0568, 0.3055, 0.9787]], "relaxed_in": "r²SCAN+U (U = 2.3 eV on Co)", "starting_structure": "a calculated one from the Alexandria database"}, "values": {"band_gap_eV": 1.44, "gap_type": "direct", "valence_top_at": "near k = (0.04, 0, 0.63)", "conduction_bottom_at": "near k = (0.04, 0, 0.63)", "least_direct_gap_eV": 1.44, "sizes_of_the_largest_moments_within_atomic_spheres_μB": {"Co": 2.65, "Ag": 0.57, "F": 0.1}}, "ground_state": {"method": "r²SCAN+U", "program": "dft", "energy_above_hull_meV_per_atom": 40, "band_gap_eV": 0.58, "magnetic_order": "ferromagnetic"}, "notes_on_the_results": {"notes": ["Both edges belong to the minority spin.", "The conduction bands are as low at the zone-boundary point k = (0, 0, 1), to within 0.01 eV.", "The remaining notes are on the crystal's structure and ground state.", "The crystal's relaxation moved far from the starting structure."]}, "run_times": {"this_property": ["HSE06 single point with band energies (14 atoms, 45 k-points, bands at 5 k-points, spin-polarised): 58 s on 16 vCPUs (AMD EPYC)."]}}